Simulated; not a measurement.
{"step": "TiCpCl3* → TiCpCl2* + Cl*", "covered_by": "Al*, 24 in the cell, or 17.1 a nm²", "abbreviations": {"Cp": "cyclopentadienyl, C5H5"}, "face": "Al₃Ti(110)", "about": "Part of a network of reactions for the thermal atomic layer deposition of Al3Ti on itself. The slab was cut from the crystal at rev-vdW-DF2's lattice (a = 3.833, c = 8.610 Å), and is 8.1 Å thick, with its lowest 57% of atoms held and Al outermost. In rev-vdW-DF2 it had the lowest surface energy of 23 endings of 9 low-index faces that aren't polar, each in its smallest cell, at chemical potentials midway between those of the film's equilibria with its two neighbouring solids. In rev-vdW-DF2's tests of this slab with Cl, CO and an adatom, a finer k-mesh than the energies' moved an energy of adsorption by up to 0.03 eV (1.9%), a wider cell (where the site was the same) by 0.007 eV (0.5%), and more held layers by 0.07 eV (4.5%), where the percentages are of those energies' mean size.", "method": "Plane-wave PAW DFT in our DFT code. rev-vdW-DF2 made the structures and vibrations, from starts that learned potentials proposed, and r²SCAN+rVV10, optB88-vdW and RPBE are single points on those structures. optB88-vdW is close kin to rev-vdW-DF2, so their agreement shows little. RPBE has no dispersion, so it binds large fragments too weakly, to the slab and to each other. A star marks what is adsorbed. Energies are electronic, with no zero-point energy unless they say so. PET-MAD ran with D3 dispersion. The slab is Al66Ti18, with its lowest 48 atoms held, in a cell of 1.40 nm² by 30 Å, with a dipole correction. Its k-mesh is 2×2 shifted for structures and 3×3 shifted for energies, which are extrapolated from a Gaussian smearing of 0.2 eV. Each energy had a search for lower electronic states. rev-vdW-DF2's also tested for a magnet, and the other methods have spin only where it found one. In a bond or a structure the slab's atoms are marked (s) and the layer's (l), and z is from the slab's highest atom under the layer alone. Atoms count as bonded within 1.22 times the sum of their covalent radii plus 0.1 Å, and hollows of different stacking aren't told apart. Wavenumbers are with the slab held still, so by the reduced mass the stretch of a bond to one of its atoms is too low, by up to about half where that atom is much the lighter. The layer is held still too, so the stretch of a heavy atom's bond to one of its light atoms can be several times too low. The layer serves as the surface. Its atoms stay near their places in the lowest arrangement found in which all touch the slab, and none of the slab's moves by over about 1.8 Å. Each energy is taken against that layer alone. Whatever the equation names is added to the whole layer. Whether such a layer would form, or last at a process's temperature, isn't tested here. Each reactant and product is at its lowest found, in a cell of its own with the whole layer. But TiCpCl3* was sought by landing the free molecule, so a lower form may lie behind a barrier. A path may pass through such a form, and the values still count from the given one.", "the_layer_alone_in_rev-vdW-DF2": {"copies_by_their_bonds": {"Al to 1 Al": 12, "Al to 5 Al": 6, "Al to 4 Al and 1 Ti": 6}, "contacts_of_bonding_length_between_copies": {"Al–Al": 72}}, "search": "The learned potential PET-MAD began 18 scans and 40 guesses with the bonds half made, and refined the lowest. DFT tried 3 of its lowest paths, and a lower one may exist. Moves between sites are taken to be faster than the step.", "known_errors": ["Against 15 barriers of small molecules on Ru, Rh, Ir and NiAl, derived from measurements (three are those of functionals that match molecular beams, one of them RPBE), the mean absolute error was 0.41 eV (46% of the mean size) in rev-vdW-DF2, 0.50 (55%) in r²SCAN+rVV10, 0.35 (39%) in optB88-vdW and 0.16 (18%) in RPBE. On average rev-vdW-DF2 put the 7 from the gas 0.56 eV (77%) too low, the 5 splittings on the surface 0.29 eV (31%) too low and the 3 recombinations 0.28 eV (22%) too high. In rev-vdW-DF2, 29 differences between them of over 0.2 eV (0.87 on average) were 58% off, and 86% had the right sign. So rev-vdW-DF2 missed our pass mark (0.2 eV and 25%, with differences under 50% off and 85% right in sign). RPBE met it. Trends between faces are barely tested. No measured case had a halogen, a precursor or a large ligand, or was on Mo or a silicide.", "In all 26 whole reactions that were checked against tabulated enthalpies (of metal halides, carbonyls and RuO₄), all four methods put the way from the gaseous precursor to the film too far uphill, by a mean 1.6 to 1.9 eV a molecule (47% to 57% of the mean size). Their spread doesn't show this error, and how it's shared among the steps is unknown.", "That check is of clean faces. Among spectators only two values were checked, water's binding among O on Ru and CO's barrier to burning among O on Rh (with 0.44 of a layer, against the measured 0.5), and the mean absolute error was 0.18 eV (20% of the mean size) in rev-vdW-DF2, 0.33 (37%) in r²SCAN+rVV10, 0.18 (21%) in optB88-vdW and 0.27 (30%) in RPBE. These are too few for a pass.", "A lower arrangement may exist. A fragment that is no step's reactant has seldom had such a start.", "Of 161 random states and tops on covered faces, a search twice as long from another seed found one lower by over 0.1 eV for 29 (18%), by 1.12 eV at most, and only a higher one for 25. It found one for 1 of the 2 that had none.", "In 14 random cases with no spin in the narrower cells, VASP's r²SCAN+rVV10 gave the saddles' heights over their two ends within 0.008 eV of this program's on average (1.0% of their mean size), and 0.04 eV at worst."], "outcome": "On the lowest proposed path DFT couldn't converge this step's saddle, so the barrier is only an estimate, which may be too high or too low. The top is no stationary point: DFT relaxed it with its reacting coordinates held where PET-MAD's path was highest, and with springs on any other bond within the adsorbate that was about to part. Its distances from the slab were held too, as a first relaxation slid away from that point or was otherwise unsound. ", "top_above_the_reactants_eV": {"clean": {"r²SCAN+rVV10": 0.4, "RPBE": 0.58}}, "top_above_the_free_molecule_eV": {"clean": {"r²SCAN+rVV10": -0.72, "optB88-vdW": -0.78, "RPBE": 0.47}}, "in_rev-vdW-DF2": {"apart": {"TiCpCl3*": "Cl to 1 Al (×2)"}, "at_the_top": {"bonds_to_the_slab_Å": {"Cl12–Al(l)": [2.46], "Cl13–Al(l)": [2.37], "Cl14–Al(l)": [2.48]}, "own_bonds_Å": {"Ti1–C2": 2.33, "Ti1–C4": 2.32, "C2–C4": 1.42, "Ti1–C6": 2.32, "C4–C6": 1.43, "Ti1–C8": 2.33, "C6–C8": 1.42, "Ti1–C10": 2.33, "C2–C10": 1.42, "C8–C10": 1.43, "Ti1–Cl12": 2.4, "Ti1–Cl13": 2.44, "Ti1–Cl14": 2.39}, "bader_charge_e": -1.14, "bader_charges_e": {"Ti1": 1.6, "C2": -0.14, "C4": -0.14, "C6": -0.14, "C8": -0.14, "C10": -0.13, "Cl12": -0.79, "Cl13": -0.8, "Cl14": -0.77}, "work_function_eV": {"the_layer_alone": 4.32, "with_it": 3.82}, "moment_of_the_cell_μB": 1.01, "wavenumbers_cm-1": "24i 17i 37 43 45 56 64 86 113 129 167 201 216 238 245 280 343 384 594 596 791 799 809 821 827 885 894 999 1011 1053 1055 1120 1251 1353 1360 1417 1428 3134 3137 3149 3150 3160", "structure_Å": "Ti1 0.00 0.00 6.06; C2 -0.38 0.66 8.26; H3 -1.03 1.50 8.47; C4 -0.79 -0.70 8.13; H5 -1.81 -1.06 8.21; C6 0.36 -1.48 7.82; H7 0.37 -2.55 7.62; C8 1.48 -0.61 7.75; H9 2.50 -0.89 7.51; C10 1.02 0.71 8.04; H11 1.62 1.61 8.02; Cl12 1.86 1.09 5.02; Cl13 -1.46 -1.78 5.27; Cl14 -1.43 1.79 5.37; Al(l) 1.52 2.30 2.91; Al(l) -1.25 -1.86 2.92; Al(l) -1.24 2.36 2.96"}}, "notes": ["TiCpCl3* is taken as it lands from the gas, with no full bond from its Ti to the slab. A form with one may be much lower, and may be the one in which it lands on another face.", "The two faces' tops are bound in unlike ways, so their difference includes a change of path."], "doubts": ["Some of these results are doubtful; see the notes after them."], "notes_on_the_results": {"doubts": ["TiCpCl3* on the clean face has a moment in r²SCAN+rVV10 that differs from rev-vdW-DF2's by over 2 μB, so that energy may include the slab's own magnetism.", "The clean face's top has a moment in r²SCAN+rVV10 that differs from rev-vdW-DF2's by over 2 μB, so that energy may include the slab's own magnetism."]}, "run_times": ["a search for a fragment's layers with the learned potential PET-MAD (114 atoms): 1,811 s on 16 vCPUs (AMD EPYC).", "anneals by molecular dynamics, and relaxations with a learned potential, and not DFT (108 atoms): 63 s on one shared H100.", "relaxations with a learned potential, and not DFT (108 atoms): 2 s on one shared H100.", "rev-vdW-DF2 relaxation of a slab in our DFT code, 3 runs (108 atoms): 74 to 128 s each on 16 vCPUs (AMD EPYC).", "rev-vdW-DF2 single point on a slab in our DFT code, with a search for lower electronic states, 3 runs (108 atoms): 25 to 234 s each on 16 vCPUs (AMD EPYC).", "a search for a fragment's poses with the learned potential PET-MAD (122 atoms): 1,065 s on 16 vCPUs (AMD EPYC).", "a search for a step's saddles with the learned potential PET-MAD (122 atoms): 3,876 s on 16 vCPUs (Intel Xeon).", "rev-vdW-DF2 search for a saddle and its ends in our DFT code, with the learned potential PET-MAD choosing the steps (122 atoms): 14,139 s on 16 vCPUs (Intel Xeon).", "r²SCAN+rVV10 single point on a slab in our DFT code, with a search for lower electronic states (108 atoms): 122 s on 16 vCPUs (AMD EPYC).", "optB88-vdW single point on a slab in our DFT code, with a search for lower electronic states (108 atoms): 81 s on 16 vCPUs (Intel Xeon).", "RPBE single point on a slab in our DFT code, with a search for lower electronic states (108 atoms): 51 s on 16 vCPUs (Intel Xeon).", "rev-vdW-DF2 relaxation of a held top in our DFT code, with the learned potential PET-MAD choosing the steps (122 atoms): 243 s on 16 vCPUs (Intel Xeon).", "rev-vdW-DF2 single point on a slab in our DFT code, with a search for lower electronic states (122 atoms): 240 s on 32 vCPUs (Intel Xeon).", "r²SCAN+rVV10 single point on a slab in our DFT code, with a search for lower electronic states (122 atoms): 496 s on 32 vCPUs (Intel Xeon).", "optB88-vdW single point on a slab in our DFT code, with a search for lower electronic states (122 atoms): 131 s on 32 vCPUs (AMD EPYC).", "RPBE single point on a slab in our DFT code, with a search for lower electronic states (122 atoms): 179 s on 32 vCPUs (Intel Xeon).", "rev-vdW-DF2 force constants of an adsorbate by finite differences in our DFT code, 3 runs (122 atoms): 869 to 2,269 s each on 16 vCPUs (AMD EPYC, Intel Xeon)."]}